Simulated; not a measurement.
{"formula": "Hf2Fe2Ir2GaAl", "space_group": "P-4m2", "property": "elastic stiffness", "method": {"name": "r²SCAN, from the stresses under strains of about 1% with the atoms relaxed, at 0 K", "program": "dft", "known_error": "In our tests of r²SCAN on semiconductors and insulators without moments, the bulk modulus was typically 6% from the measured one (167 crystals), and the shear modulus 4%, mostly too high (57). The strained cells have tetrahedra with Blöchl's correction."}, "notes": ["The constants are the independent ones, in Voigt's notation, with x along a and y in the plane of a and b.", "The first three moduli are a polycrystal's, as Hill's means of Reuss's and Voigt's bounds, and they give the sound speeds and the Debye temperature. The hydrostatic bulk modulus is a single crystal's, in the limit of zero pressure. The minimum conductivity is Cahill's estimate of what vibrations alone would carry in the same solid fully disordered, at high temperature, and isn't the crystal's.", "An elastically stable crystal can still have unstable vibrations.", "The values leave out spin–orbit coupling.", "The remaining notes are on the crystal's structure and ground state.", "r²SCAN puts the magnetic metals Cr, Fe and Co too low in energy beside many of their compounds, so one that has been made can seem unstable, most of all where that element is among its competing phases.", "In an intermetallic compound, boride, carbide or silicide of a transition metal, the gap in r²SCAN can be too wide as well as too narrow."], "structure": {"cell": {"a": 4.347, "c": 6.148}, "sites": [["Hf", "1a", 0, 0, 0], ["Hf", "1c", 0.5, 0.5, 0.5], ["Fe", "2g", 0, 0.5, 0.2509], ["Ir", "2g", 0, 0.5, 0.7474], ["Ga", "1b", 0.5, 0.5, 0], ["Al", "1d", 0, 0, 0.5]], "relaxed_in": "r²SCAN", "starting_structure": "a calculated one from the Open Quantum Materials Database"}, "values": {"bulk_modulus_GPa": 216, "shear_modulus_GPa": 121, "young_modulus_GPa": 305, "poisson_ratio": 0.26, "elastically_stable": true, "elastic_constants_GPa": {"C11": 381, "C12": 124, "C13": 143, "C33": 362, "C44": 128, "C66": 110}, "density_g_per_cm3": 13.6, "hydrostatic_bulk_modulus_GPa": 216, "bulk_modulus_bounds_GPa": [216, 216], "shear_modulus_bounds_GPa": [120, 121], "universal_anisotropy_index": 0.03, "bulk_over_shear_modulus": 1.79, "young_moduli_along_x_y_z_GPa": [311, 311, 281], "linear_compressibilities_along_x_y_z_per_TPa": [1.54, 1.54, 1.54], "longitudinal_sound_speed_km_per_s": 5.27, "transverse_sound_speed_km_per_s": 2.98, "mean_sound_speed_km_per_s": 3.31, "debye_temperature_K": 404, "minimum_lattice_thermal_conductivity_W_per_m_K": 1.0}, "ground_state": {"method": "r²SCAN", "program": "dft", "energy_above_hull_meV_per_atom": 103, "magnetic_order": "none"}, "run_times": {"this_property": ["r²SCAN relaxation in a fixed cell for the elastic constants, 4 runs (8 atoms, 2,816 k-points): from 36 s (2 steps) to 89 s (4 steps) on 16 vCPUs (AMD EPYC), summing to 4.0 min."]}}